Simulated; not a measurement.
{"series": "CoCp2* → Co(cyclo[CCHCHCHCH])(Cp)* + H* (Cp is cyclopentadienyl, C5H5), on the clean faces of conductors", "what_changes": "the face", "about": "These values are gathered from the members' own records, and the series may have further members that aren't given here. A pair of members is compared in the methods that have both. The methods disagree on it if two put it in opposite orders, each by more than any stated margin, and it's otherwise too close to tell if one is within that margin. Signs are counted likewise. A percentage is null where the mean size is within the margin. Agreement between methods doesn't show that they're right.", "quantities": [{"quantity": "the reaction's energy, in eV", "methods_and_checks": ["Plane-wave PAW DFT. rev-vdW-DF2 made the structures and vibrations, from starts that learned potentials proposed, and r²SCAN+rVV10, optB88-vdW and RPBE are single points on those structures. optB88-vdW is close kin to rev-vdW-DF2, so their agreement shows little, and RPBE has no dispersion, so it binds large fragments too weakly. A star marks what is adsorbed. Each fragment is alone in its cell on a clean face, where a film that grows is crowded and rough. Energies are electronic, with no zero-point energy unless they say so. Against 9 binding energies of H, O and small molecules on Ru, Rh and Ir, derived from measurements, the mean absolute error was 0.33 eV (29% of the mean size) in rev-vdW-DF2, 0.49 (43%) in r²SCAN+rVV10, 0.33 (29%) in optB88-vdW and 0.29 (25%) in RPBE. In rev-vdW-DF2, all of them were too strong. RPBE's error is mostly that of NH₃ and two alkanes, which it binds too weakly or not at all. In rev-vdW-DF2, 7 differences between them of over 0.2 eV (0.61 on average) were 25% off, and 100% had the right sign. So rev-vdW-DF2 missed our pass mark (0.2 eV and 25%, with differences under 50% off and 85% right in sign). Trends between faces are barely tested. No measured case had a halogen, a precursor or a large ligand, or was on Mo or a compound. In all 26 whole reactions that were checked against tabulated enthalpies (of metal halides, carbonyls and RuO₄), all four methods put the way from the gaseous precursor to the film too far uphill, by a mean 1.6 to 1.9 eV a molecule (47% to 57% of the mean size). Their spread doesn't show this error, and how it's shared among the steps is unknown."], "members": [{"member": "Co(0001)", "note": "CoCp2* is taken as it lands from the gas, with no full bond from its Co to the slab. A form with one may be much lower, and may be the one in which it lands on another face. Co(cyclo[CCHCHCHCH])(Cp)* changes the cell's moment by -1.1 μB in rev-vdW-DF2, but by +2.0 in r²SCAN+rVV10, so their magnetic states may differ. Co(cyclo[CCHCHCHCH])(Cp)* has a ring that lies on the slab, and holds its Co by only one carbon, so it's well on the way to splitting.", "rev-vdW-DF2": -1.62, "r²SCAN+rVV10": -1.8, "optB88-vdW": -1.44, "RPBE": -0.49}, {"member": "CoAl(110)", "note": "CoCp2* is taken as it lands from the gas, with no full bond from its Co to the slab. A form with one may be much lower, and may be the one in which it lands on another face. CoCp2* had the program's warning on its electronic state: unconfirmed nonmagnetic state. Co(cyclo[CCHCHCHCH])(Cp)* has a moment, but r²SCAN+rVV10 would make the whole slab a magnet. So that method ran without spin, and its energy includes rev-vdW-DF2's change with spin, of -0.06 eV. Co(cyclo[CCHCHCHCH])(Cp)* has a moment in RPBE that differs from rev-vdW-DF2's by over 2 μB, so that energy may include the slab's own magnetism. Co(cyclo[CCHCHCHCH])(Cp)* has a ring that lies on the slab, and holds its Co by only one carbon, so it's well on the way to splitting.", "rev-vdW-DF2": -1.8, "r²SCAN+rVV10": -1.74, "optB88-vdW": -1.78, "RPBE": -1.45}, {"member": "CoSi(100)", "note": "CoCp2* is taken as it lands from the gas, with no full bond from its Co to the slab. A form with one may be much lower, and may be the one in which it lands on another face. CoCp2* has a moment, but r²SCAN+rVV10 would make the whole slab a magnet. So that method ran without spin, and its energy includes rev-vdW-DF2's change with spin, of -0.00 eV. Co(cyclo[CCHCHCHCH])(Cp)* has a ring that lies on the slab, and holds its Co by only one carbon, so it's well on the way to splitting.", "rev-vdW-DF2": -1.28, "r²SCAN+rVV10": -1.45, "optB88-vdW": -1.04, "RPBE": -0.05}], "agreement": {"margin": 0.05, "all methods but RPBE": {"on_each_member's_sign": {"agree": 3, "disagree": 0}, "on_each_pair's_order": {"agree": 2, "disagree": 1}}, "all methods": {"on_each_member's_sign": {"agree": 2, "disagree": 0, "too_close_to_tell": 1}, "on_each_pair's_order": {"agree": 2, "disagree": 1}}, "r²SCAN+rVV10 against rev-vdW-DF2": {"on_each_member's_sign": {"agree": 3, "disagree": 0}, "on_each_pair's_order": {"agree": 2, "disagree": 1}, "mean_difference": -0.0967, "mean_absolute_difference_as_percent_of_the_mean_size": 8.7, "mean_absolute_difference_in_changes_between_members_as_percent_of_their_mean_size": 46.2}, "optB88-vdW against rev-vdW-DF2": {"on_each_member's_sign": {"agree": 3, "disagree": 0}, "on_each_pair's_order": {"agree": 3, "disagree": 0}, "mean_difference": 0.147, "mean_absolute_difference_as_percent_of_the_mean_size": 9.4, "mean_absolute_difference_in_changes_between_members_as_percent_of_their_mean_size": 42.3}, "RPBE against rev-vdW-DF2": {"on_each_member's_sign": {"agree": 2, "disagree": 0, "too_close_to_tell": 1}, "on_each_pair's_order": {"agree": 3, "disagree": 0}, "mean_difference": 0.903, "mean_absolute_difference_as_percent_of_the_mean_size": 57.7, "mean_absolute_difference_in_changes_between_members_as_percent_of_their_mean_size": 169.2}}}, {"quantity": "the barrier, as the rise from the reactants to the highest of them, the top and the products, in eV", "methods_and_checks": ["Plane-wave PAW DFT. rev-vdW-DF2 made the structures and vibrations, from starts that learned potentials proposed, and r²SCAN+rVV10, optB88-vdW and RPBE are single points on those structures. optB88-vdW is close kin to rev-vdW-DF2, so their agreement shows little, and RPBE has no dispersion, so it binds large fragments too weakly. A star marks what is adsorbed. Each fragment is alone in its cell on a clean face, where a film that grows is crowded and rough. Energies are electronic, with no zero-point energy unless they say so. Against 15 barriers of small molecules on Ru, Rh, Ir and NiAl, derived from measurements (three are those of functionals that match molecular beams, one of them RPBE), the mean absolute error was 0.41 eV (46% of the mean size) in rev-vdW-DF2, 0.50 (55%) in r²SCAN+rVV10, 0.35 (39%) in optB88-vdW and 0.16 (18%) in RPBE. On average rev-vdW-DF2 put the 7 from the gas 0.56 eV (77%) too low, the 5 splittings on the surface 0.29 eV (31%) too low and the 3 recombinations 0.28 eV (22%) too high. In rev-vdW-DF2, 29 differences between them of over 0.2 eV (0.87 on average) were 58% off, and 86% had the right sign. So rev-vdW-DF2 missed our pass mark (0.2 eV and 25%, with differences under 50% off and 85% right in sign). RPBE met it. Trends between faces are barely tested. No measured case had a halogen, a precursor or a large ligand, or was on Mo or a silicide. In all 26 whole reactions that were checked against tabulated enthalpies (of metal halides, carbonyls and RuO₄), all four methods put the way from the gaseous precursor to the film too far uphill, by a mean 1.6 to 1.9 eV a molecule (47% to 57% of the mean size). Their spread doesn't show this error, and how it's shared among the steps is unknown."], "members": [{"member": "Co(0001)", "note": "CoCp2* is taken as it lands from the gas, with no full bond from its Co to the slab. A form with one may be much lower, and may be the one in which it lands on another face. Co(cyclo[CCHCHCHCH])(Cp)* changes the cell's moment by -1.1 μB in rev-vdW-DF2, but by +2.0 in r²SCAN+rVV10, so their magnetic states may differ. Co(cyclo[CCHCHCHCH])(Cp)* has a ring that lies on the slab, and holds its Co by only one carbon, so it's well on the way to splitting. On PET-MAD the molecule broke as it landed in 16 of 112 tries, so it probably also has a faster way to split than this one.", "rev-vdW-DF2": 0.27, "r²SCAN+rVV10": 0.34, "optB88-vdW": 0.4, "RPBE": 0.69}, {"member": "CoAl(110)", "note": "CoCp2* is taken as it lands from the gas, with no full bond from its Co to the slab. A form with one may be much lower, and may be the one in which it lands on another face. CoCp2* had the program's warning on its electronic state: unconfirmed nonmagnetic state. Co(cyclo[CCHCHCHCH])(Cp)* has a moment, but r²SCAN+rVV10 would make the whole slab a magnet. So that method ran without spin, and its energy includes rev-vdW-DF2's change with spin, of -0.06 eV. Co(cyclo[CCHCHCHCH])(Cp)* has a moment in RPBE that differs from rev-vdW-DF2's by over 2 μB, so that energy may include the slab's own magnetism. Co(cyclo[CCHCHCHCH])(Cp)* has a ring that lies on the slab, and holds its Co by only one carbon, so it's well on the way to splitting.", "rev-vdW-DF2": 0.08, "r²SCAN+rVV10": 0.14, "optB88-vdW": 0.09, "RPBE": 0.1}, {"member": "CoSi(100)", "note": "CoCp2* is taken as it lands from the gas, with no full bond from its Co to the slab. A form with one may be much lower, and may be the one in which it lands on another face. CoCp2* has a moment, but r²SCAN+rVV10 would make the whole slab a magnet. So that method ran without spin, and its energy includes rev-vdW-DF2's change with spin, of -0.00 eV. Co(cyclo[CCHCHCHCH])(Cp)* has a ring that lies on the slab, and holds its Co by only one carbon, so it's well on the way to splitting.", "rev-vdW-DF2": 0.2, "r²SCAN+rVV10": 0.09, "optB88-vdW": 0.24, "RPBE": 0.39}], "agreement": {"margin": 0.05, "all methods but RPBE": {"on_each_member's_sign": {"agree": 3, "disagree": 0}, "on_each_pair's_order": {"agree": 2, "disagree": 0, "too_close_to_tell": 1}}, "all methods": {"on_each_member's_sign": {"agree": 3, "disagree": 0}, "on_each_pair's_order": {"agree": 2, "disagree": 0, "too_close_to_tell": 1}}, "r²SCAN+rVV10 against rev-vdW-DF2": {"on_each_member's_sign": {"agree": 3, "disagree": 0}, "on_each_pair's_order": {"agree": 2, "disagree": 0, "too_close_to_tell": 1}, "mean_difference": 0.00667, "mean_absolute_difference_as_percent_of_the_mean_size": 43.6, "mean_absolute_difference_in_changes_between_members_as_percent_of_their_mean_size": 94.7}, "optB88-vdW against rev-vdW-DF2": {"on_each_member's_sign": {"agree": 3, "disagree": 0}, "on_each_pair's_order": {"agree": 3, "disagree": 0}, "mean_difference": 0.06, "mean_absolute_difference_as_percent_of_the_mean_size": 32.7, "mean_absolute_difference_in_changes_between_members_as_percent_of_their_mean_size": 63.2}, "RPBE against rev-vdW-DF2": {"on_each_member's_sign": {"agree": 3, "disagree": 0}, "on_each_pair's_order": {"agree": 3, "disagree": 0}, "mean_difference": 0.21, "mean_absolute_difference_as_percent_of_the_mean_size": 114.5, "mean_absolute_difference_in_changes_between_members_as_percent_of_their_mean_size": 210.5}}}]}